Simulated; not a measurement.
{"formula": "AlCr2Te4", "space_group": "Fd-3m", "property": "magnetic ground state among collinear orders", "method": {"name": "r²SCAN+rVV10", "program": "dft", "known_error": "On metals of V to Ni other than oxides and halides in our tests, it told rightly whether a magnet has a net moment or is an antiferromagnet in 82 of 96, made strong magnets' net moments 14% too large on average, and gave moments to 13 of 22 that have no magnetic order. Its competing phases and elements may have used any of our builds. Put on one zero, their energies agreed within 0.13 meV per atom in nine of ten, but about one magnetic run in fifty ended in another state."}, "notes": ["The moments are spins alone, and a site's is that within a sphere whose radius is about 0.4 of its atom's shortest bond.", "The values with spin–orbit coupling rest on a further run, with no atom moved and the spins started along c. All the others leave it out.", "The polarisation is averaged over about 0.1 eV.", "Moments that are too large can reverse the polarisation's sign, as they do in iron.", "In our tests, without rVV10, r²SCAN made most magnetic metals' net moments too large, a few by over half. A weak moment can be several times too large, and even a large one may not be real."], "caution": "Some of these results are doubtful; see the notes after them.", "structure": {"origin_choice": 2, "cell": {"a": 11.471}, "sites": [["Al", "8a", 0.125, 0.125, 0.125], ["Cr", "16d", 0.5, 0.5, 0.5], ["Te", "32e", 0.2584, 0.2584, 0.2584]], "relaxed_in": "r²SCAN+rVV10", "starting_structure": "a calculated one from the Alexandria database"}, "values": {"magnetic_order": "ferromagnetic", "kind_of_order_is_decided_in_this_method": true, "net_moment_μB_per_formula_unit": 6.93, "magnetisation_T": 0.43, "site_moments_μB": {"Al": 0.07, "Cr": 3.45, "Te": -0.11}, "spin_polarisation_at_fermi_level_percent": 90, "with_spin_orbit": {"sizes_of_spin_moments_μB": {"Cr": 3.46}, "net_spin_moment_μB_per_formula_unit": 7.0}, "without_it_on_the_same_k_points": {"sizes_of_spin_moments_μB": {"Cr": 3.46}, "net_spin_moment_μB_per_formula_unit": 6.98}, "list_of_orders": [{"order": "parallel spins", "energy_meV_per_magnetic_atom": 0}, {"order": "spins opposed in 1/4 of the Cr–Cr pairs at 4.06 Å and half at 7.02 Å", "energy_meV_per_magnetic_atom": 72}, {"order": "spins opposed in 2/3 of the Cr–Cr pairs at 4.06 Å and 2/3 at 7.02 Å", "energy_meV_per_magnetic_atom": 74}, {"order": "spins opposed in 1/3 of the Cr–Cr pairs at 4.06 Å and 2/3 at 7.02 Å", "energy_meV_per_magnetic_atom": 88}]}, "ground_state": {"method": "r²SCAN+rVV10", "program": "dft", "energy_above_hull_meV_per_atom": 31}, "notes_on_the_results": {"notes": ["By their coarse meshes of k-points, the list's energies can be several meV off.", "This is the lowest state found from five collinear starts. The list's distances and energies, per Cr, are from rougher runs with fewer k-points, on the structure relaxed from parallel spins. With the two compared states relaxed and with the full k-points, the best other state lies 65 meV per Cr higher. The list leaves out further states, from +137 up."]}}